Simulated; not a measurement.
{"formula": "Ba2VO2F5", "space_group": "P-1", "property": "electric field gradients and quadrupole couplings", "method": {"name": "r²SCAN", "program": "dft", "known_error": "In our tests on 74 crystals, 83 quadrupole couplings of various elements lay typically 10% from the measured ones, and within 25% four times in five, though small ones can be far off."}, "notes": ["The gradients are for atoms at rest. Vzz is the tensor's principal value of largest size. A coupling is the size of eQVzz/h, for the isotope's tabulated quadrupole moment Q (Stone, IAEA, INDC(NDS)-0833, 2021). A site's number counts its element's sites in the structure's order.", "The remaining notes are on the crystal's structure and ground state.", "In our tests on thirteen oxides of pentavalent V, the gap in r²SCAN was from 13% narrower than the measured one to 30% wider, and more often wider."], "caution": "Some of these results are doubtful; see the notes after them.", "structure": {"cell": {"a": 5.795, "b": 7.632, "c": 8.71, "alpha": 102.15, "beta": 108.24, "gamma": 110.48}, "sites": [["Ba", "2i", 0.0319, 0.2392, 0.3918], ["Ba", "2i", 0.2757, 0.7771, 0.2295], ["V", "2i", 0.3956, 0.3067, 0.0931], ["O", "2i", 0.0908, 0.2559, 0.0853], ["O", "2i", 0.4941, 0.1649, 0.1848], ["F", "2i", 0.175, 0.6044, 0.4291], ["F", "2i", 0.2562, 0.0159, 0.4925], ["F", "2i", 0.2674, 0.1506, 0.8584], ["F", "2i", 0.2933, 0.5371, 0.9526], ["F", "2i", 0.4393, 0.4556, 0.7142]], "relaxed_in": "r²SCAN", "starting_structure": "a guess, made by putting other elements into another crystal's structure, and relaxing or resizing it with learned potentials"}, "values": {"sites": {"Ba1": {"Vzz_1e21_V_per_m2": -12.5, "asymmetry": 0.64, "isotope": "137Ba", "quadrupole_coupling_size_MHz": 71.3, "highest_NQR_line_MHz": 38.0}, "Ba2": {"Vzz_1e21_V_per_m2": -12.3, "asymmetry": 0.11, "isotope": "137Ba", "quadrupole_coupling_size_MHz": 70.4, "highest_NQR_line_MHz": 35.3}, "V": {"Vzz_1e21_V_per_m2": -6.25, "asymmetry": 0.27, "Vzz_axis": "towards a neighbouring O", "isotope": "51V", "quadrupole_coupling_size_MHz": 7.85, "highest_NQR_line_MHz": 1.67}, "O1": {"Vzz_1e21_V_per_m2": -3.51, "asymmetry": 0.91, "isotope": "17O", "quadrupole_coupling_size_MHz": 2.17, "highest_NQR_line_MHz": 0.583}, "O2": {"Vzz_1e21_V_per_m2": -3.27, "asymmetry": 0.58, "isotope": "17O", "quadrupole_coupling_size_MHz": 2.02, "highest_NQR_line_MHz": 0.574}, "F1": {"Vzz_1e21_V_per_m2": -0.55, "asymmetry": 0.99}, "F2": {"Vzz_1e21_V_per_m2": -1.26, "asymmetry": 0.9}, "F3": {"Vzz_1e21_V_per_m2": 8.36, "asymmetry": 0.18}, "F4": {"Vzz_1e21_V_per_m2": 6.03, "asymmetry": 0.47}, "F5": {"Vzz_1e21_V_per_m2": 8.91, "asymmetry": 0.3}}}, "ground_state": {"method": "r²SCAN", "program": "dft", "energy_above_hull_meV_per_atom": 0, "magnetic_order": "none"}, "notes_on_the_results": {"notes": ["By Löwdin's projections, V's d orbitals hold 3.16 electrons, and dxy + dx²−y² − (dxz + dyz)/2 − dz² is −0.19, with z along the axis of Vzz. These counts move charge from anions to cations, so they compare only between sites with like neighbours, and to about 0.03 electron. A positive imbalance makes Vzz more positive, but uneven p orbitals, which aren't counted, often outweigh it.", "Where the asymmetry is near 1, Vzz's sign and axis say little."]}, "run_times": {"this_property": ["r²SCAN single point with electric field gradients (20 atoms, 160 k-points): 15 s on 16 vCPUs (AMD EPYC).", "r²SCAN single point (20 atoms, 160 k-points): 23 s on 16 vCPUs (AMD EPYC).", "Together these used 10 vCPU-minutes."]}}